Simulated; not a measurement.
{"formula": "AgBS2", "space_group": "R3c", "property": "spontaneous polarisation and its reversal", "method": {"name": "r²SCAN, by the Berry phase along a path from a relaxed non-polar structure, at 0 K", "program": "The DFT code, with our own scripts for that structure, the path, the branch and the barrier", "known_error": "In our tests on 22 ferroelectric phases, the polarisation at 0 K was typically 28% from the one measured at finite temperature and usually too high, by half or more in all five with barriers under 5 meV per atom. At worst it was 6.6 times the measured one in SrBi₂Ta₂O₉ and 3.5 times in Sn₂P₂S₆, or 1.9 and 2.3 times other published values, which we took up only after seeing those misses. No measurement tests the barrier or the field."}, "notes": ["The polarisation by this route is the change from the reference, a non-polar structure halfway to the reversed crystal, on the one branch that the Berry phase follows over 7 points of a path from there to the crystal, which are interpolated and not relaxed. It is the charge that this route carries, and one that moves other atoms, or turns whole molecules, can give another size or the opposite sign.", "The reference was relaxed with its symmetry held, and is given with its own axes, origin and order of sites.", "The reference is the top of the path. Another route could be easier.", "The ideal field comes from the path's steepest slope of the energy against the polarisation, with the whole crystal turning over at once. Real crystals switch at far lower fields, by moving the walls between domains, if they don't break down first.", "Of two far references that were found, DFT was given only the one that a learned potential, PET-OMat, chose after relaxing each itself. No value here is the potential's.", "References were sought only in the crystal's primitive cell. An antipolar order that needs a larger cell wasn't tried, and could lie far lower, even below the crystal.", "The remaining notes are on the crystal's structure and ground state.", "r²SCAN puts Cu's and Ag's filled d levels too high, so such a compound's gap is typically 0.6 to 1.1 eV too narrow, and can close."], "caution": "Some of these results are doubtful; see the notes after them.", "values": {"spontaneous_polarisation_μC_per_cm2": null, "switching_barrier_upper_bound_meV_per_atom": 81.5, "polar_well_depth_upper_bound_meV_per_atom": 38.1, "ideal_switching_field_upper_bound_MV_per_cm": 80.2, "polarisation_by_this_route_μC_per_cm2": 18.5, "its_components_along_the_axes_μC_per_cm2": {"c": -18.6}, "quanta_between_branches_μC_per_cm2": {"c": 23.1}, "shifts_along_the_polarisation_Å": {"Ag": 0.96, "B": 0.04, "S1": -0.07, "S2": 0.07}, "reference_band_gap_eV": 1.75, "reference_energy_above_the_crystal_meV_per_atom": 81.5, "reference_structure": {"space_group": "R-3c", "cell": {"a": 15.249, "c": 6.561}, "sites": [["Ag", "18e", 0.4755, 0, 0.25], ["B", "18e", 0.1147, 0, 0.25], ["S", "18e", 0.2319, 0, 0.25], ["S", "18e", 0.8775, 0, 0.25]]}}, "structure": {"cell": {"a": 15.517, "c": 7.322}, "sites": [["Ag", "18b", 0.0131, 0.4686, 0], ["B", "18b", 0.021, 0.1208, 0.6265], ["S", "18b", 0.0429, 0.2461, 0.6417], ["S", "18b", 0.131, 0.0229, 0.1217]], "relaxed_in": "r²SCAN", "starting_structure": "a guess, made by putting other elements into another crystal's structure, and relaxing or resizing it with learned potentials"}, "ground_state": {"method": "r²SCAN", "program": "dft", "energy_above_hull_meV_per_atom": 0, "magnetic_order": "none"}, "notes_on_the_results": {"notes": ["The polarisation is given as this route's and not as the crystal's, since another route gives a different one, and might be the easier if the paths were relaxed.", "The shifts of the crystal's sites run from the reference to the crystal, and are measured from the mean of the S atoms. The largest shift in any direction is 1.38 Å, of Ag.", "The path has a gap at every point that was calculated.", "The search went on to far references, which take a large shear, or a shift of over 1.2 Å for some atom or 0.56 Å as a root mean square. Their paths' values are printed only for comparison, since a real crystal may well not switch by so long a route.", "A far one, in space group R-3c, lies 38.1 meV per atom above the crystal, which is lower than any near one, and so sets the depth of the polar well. Its unrelaxed path's barrier is 38.1 meV per atom, and it carries 16.0 μC/cm².", "The remaining notes are on the crystal's structure and ground state.", "Only estimates put some other structures of this formula higher, so one may still be lower. They rest partly on stored DFT results in the DFT code's r²SCAN+rVV10, shifted by a fit to the scale of the DFT code's r²SCAN, and partly on a structure that a learned potential relaxed, and DFT didn't."]}, "run_times": {"this_property": ["r²SCAN relaxation, 3 runs (24 atoms, 28 k-points): from 8 s (2 steps) to 17 s (10 steps) on 16 vCPUs (AMD EPYC), summing to 38 s.", "r²SCAN single point (24 atoms, 112 k-points): 19 s on 4 vCPUs (AMD EPYC).", "r²SCAN single point (24 atoms, 112 k-points): 11 s on 16 vCPUs (AMD EPYC).", "r²SCAN single point with band energies, 2 runs (24 atoms, 28 k-points): 11 s (bands at 28 k-points) and 12 s (bands at 42 k-points) on 16 vCPUs (AMD EPYC).", "r²SCAN single point with band energies, 2 runs (24 atoms, 28 k-points): 13 s (bands at 14 k-points) and 16 s (bands at 3 k-points) on 4 vCPUs (AMD EPYC).", "r²SCAN single point with Berry-phase polarisation, 17 runs (24 atoms, 4×4×4 k-mesh): 19 to 27 s each on 4 vCPUs (AMD EPYC), summing to 6.7 min.", "The learned potential PET-OMat, screening of polarisation-switching paths (24 atoms, 2 paths): 18 s on 4 vCPUs (AMD EPYC).", "Together these used 51 vCPU-minutes."]}}